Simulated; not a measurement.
{"property": "core-level binding energies and their shifts (XPS)", "surface": "bare TiN(100)", "species": "O2 (oxygen), adsorbed whole. 2 of its O are each bonded to 1 Ti of the surface.", "structure_from": "r²SCAN+rVV10 in our DFT code relaxed it, after a search with a learned potential. It's the lowest structure found in which the adsorbate stays whole, and its reactions, which may lead lower, weren't searched for. In that functional it lies at -3.21 eV from the clean slab and the free adsorbate.", "series": ["Core levels after adsorption of light diatomic gases on bare TiN(100), changing the molecule", "Core levels after adsorption of oxidants on bare TiN(100), changing the oxidant", "Core levels after adsorption of O2 on the bare (100) faces of cubic nitrides and carbides, changing the compound", "Core levels after adsorption of O2 on the metals, nitrides and oxides that meet in selective deposition, changing the surface"], "slab": "The slab was cut from the bulk crystal, with 4 atomic layers. The lowest 2 are held at the bulk's places. Here its cell has 52 Ti, 52 N and 2 O in all, on 1.16 nm², which makes 0.86 of the added species per nm².", "definition": "A binding energy is the energy that takes one electron out of that atom's core shell, with the other electrons relaxed and the nuclei held, as in the main line of an X-ray photoelectron spectrum (XPS). It counts from the Fermi level. For a shift from a gas, the clean face's work function is added. A shift is this line less the other, so that a positive one is a higher binding energy. Its initial-state part is the change in the depth of the shell's Kohn–Sham level without a hole, and its final-state part is the rest, which is negative where the hole is better screened. Satellites, multiplets and vibrations are left out.", "method": "Plane-wave PAW DFT in VASP 6.6.1, in r²SCAN, RPBE and PBEsol, all on that one structure, with a cutoff of 450 eV, real-space projectors, Gaussian smearing of 0.15 eV, a Γ-centred 3×3 mesh, and the Coulomb kernel cut off across the vacuum. The PAW files are Ti_sv, N_GW and O. Each energy is the difference of two self-consistent total energies, with and without the hole (ΔSCF). The hole is spherical and has no spin, and the rest of the core is frozen. The runs have no spin. The electron goes to the Fermi level. Our own classical correction, for a charge and its mirror image with the calculated dipole, takes out the repulsion of the hole's periodic images. Charges are Bader's, from critic2, and count the hole's own. They're only a rough guide to a shift, since a hole makes its atom's basin swell, and the border between two atoms of one element moves easily. So a species' gain of Bader electrons overstates what the hole draws from the slab, most of all where its atom is bonded to the surface. A bond here is a distance within about 0.4 Å of the sum of two covalent radii.", "scale": "The calculation gives only differences, so each functional is made to match one measured line of each element, which no shift depends on: O 1s at 539.9 eV in H2O gas (as given by Ozaki et al., 2016); Ti 2p3/2 at 453.8 eV from the Fermi level in titanium (as given by the X-Ray Data Booklet); N 1s at 405.52 eV in NH3 gas (as given by Jana and Herbert, 2023).", "known_errors": "Our lab check was on faces of metals, clean and with atoms or small molecules. r²SCAN missed 19 measured shifts of the substrate's own top atoms by 0.07 eV on average, or 20% of their mean size (RPBE by 0.06 eV and PBEsol by 0.06 eV), and by 0.1 at most, and had the right sign in 15 of the 15 of 0.2 eV or more. It missed 34 binding energies by 0.20 eV on average, or 0.05% (RPBE by 0.26 eV and PBEsol by 0.27 eV), and by 0.7 at most. In a change of those from one species or surface to another it missed by 0.29 eV, or 23% of the changes' mean size. That met our own marks. It had no case like this one, with such a species on this sort of substrate, so these values' errors may be larger. The scale of Ti is set in a metallic crystal, and carries over to other materials less well. On such scales r²SCAN's binding energies of gases were off from measurements by -0.1 to +0.1 eV for Sn, -1.2 to -0.3 eV for Ti, -1.1 to -0.3 eV for Cr, +0.3 to +0.4 eV for Fe and +0.2 to +0.9 eV for Co (at most 0.3%), and no other element was tested. A distance between such a line and another element's has that error too, and shifts between like compounds should be surer. On the molecules by which we chose the PAW files, r²SCAN's shifts differed on average from those of all-electron PySCF, whose whole core relaxes, by 0.03 eV for O (2%; 8 molecules; 0.05 eV in the final-state part alone), 0.09 eV for Ti (3%; 3 molecules; 0.10 eV in the final-state part alone) and 0.04 eV for N (1%; 8 molecules; 0.02 eV in the final-state part alone). In tests on Al, Cu or Ru, a line moved by 0.02 eV on average and 0.07 at most with the holes twice as far apart, at the same coverage (6 holes, in PBEsol); by 0.01 eV on average and 0.02 at most with a finer k-mesh (6 holes, in PBEsol); by 0.04 eV on average and 0.14 at most with a cutoff of 600 eV and exact projectors (6 holes, in r²SCAN). At the top of a tall species the holes' distance moved one by 0.11 eV. No thicker slab of a metal was tested. No shift of a surface species from a free molecule was checked against measurements, and such a one also has the error of the face's vacuum level. The lines are for this coverage, and include the field of the species in the other cells. In three PBEsol tests outside metals, a quarter of the coverage moved a line by 0.14 to 0.37 eV, or 14 to 27% of the species' change to the vacuum level. A line also depends on its structure: bonds 0.02 Å shorter moved one molecule's Hf 4f by 0.22 eV.", "substrate": {"about": "Its own lines are of a hole in a supercell of 128 atoms of the bulk crystal, at the slab's calculated lattice. The scales' crystals have lattices of their own, so even a pure metal's line can differ a little from the one that sets its scale.", "binding_energy_eV": {"Ti 2p3/2": {"r²SCAN": 454.73, "RPBE": 454.75, "PBEsol": 454.76}, "N 1s": {"r²SCAN": 397.22, "RPBE": 397.22, "PBEsol": 397.43}}, "clean_face's_work_function_eV": {"r²SCAN": 2.71, "RPBE": 2.63, "PBEsol": 2.91}, "work_function_with_the_species_in_r²SCAN_eV": 3.52}, "lines": [{"line": "O 1s", "atom": "O1", "which_is": "O in O2, bonded to O, and to Ti of the surface", "atoms_like_it_with_itself": 2, "bond_lengths_ang": {"O": [1.41], "surface Ti": [1.91]}, "height_over_the_clean_face's_outermost_heavy_atom_ang": 1.9, "binding_energy_eV": {"r²SCAN": 531.11, "RPBE": 531.08, "PBEsol": 531.22}, "shifts": [{"from": "free H2O's O bonded to 2 H", "eV": {"r²SCAN": -6.08, "RPBE": -6.19, "PBEsol": -5.77}, "initial-state_part_in_r²SCAN_eV": -0.37, "final-state_part_in_r²SCAN_eV": -5.71}], "in_r²SCAN": {"bader_charge_without_and_with_the_hole_e": [-0.55, -0.39], "species'_gain_of_bader_electrons_with_the_hole": 0.76, "correction_for_the_hole's_images_already_included_eV": 0.0}}, {"line": "Ti 2p3/2", "atom": "Ti2", "which_is": "surface Ti bonded to 5 N, and to O of the species", "atoms_like_it_with_itself": 2, "bond_lengths_ang": {"N": [2.14, 2.14, 2.14, 2.14, 2.22], "species O": [1.91]}, "height_over_the_clean_face's_outermost_heavy_atom_ang": 0.1, "binding_energy_eV": {"r²SCAN": 455.31, "RPBE": 455.23, "PBEsol": 455.2}, "shifts": [{"from": "the substrate's own line", "eV": {"r²SCAN": 0.58, "RPBE": 0.47, "PBEsol": 0.44}, "initial-state_part_in_r²SCAN_eV": 0.52, "final-state_part_in_r²SCAN_eV": 0.06}], "in_r²SCAN": {"bader_charge_without_and_with_the_hole_e": [1.97, 1.6], "correction_for_the_hole's_images_already_included_eV": 0.0}}], "agreement_of_the_functionals": {"shifts_whose_sign_they_agree_on": 2, "shifts_whose_sign_they_disagree_on": 0, "their_mean_span": "0.28 eV, or 8% of the shifts' mean size"}, "clean_face's_top_atoms'_binding_energies_in_r²SCAN_eV": ["Ti bonded to 5 N, 0.2 Å deep: 454.80", "Ti bonded to 6 N, 2.2 Å deep: 454.55"], "structure": {"about": "In Å, with z along the outward normal. The atoms with lines are numbered, and the rest of the species and the slab's nearest atoms follow.", "cell_ang": [[10.77, 0.0, 0.0], [0.0, 10.77, 0.0], [0.0, 0.0, 19.0]], "atoms": ["O1 0.00 0.00 0.00", "Ti2 0.41 0.62 -1.76", "O -0.78 -1.18 0.00", "Ti -1.20 -1.80 -1.76", "N -1.68 0.27 -2.02", "N 0.01 2.72 -1.88", "N 0.90 -1.45 -2.03", "N 2.50 1.06 -1.88", "N 0.43 0.65 -3.98", "Ti -2.06 2.32 -2.04", "Ti 2.93 -1.01 -2.04", "Ti 2.08 3.13 -2.03", "Ti -1.61 0.22 -4.06", "Ti 0.83 -1.40 -4.06", "Ti 2.48 1.07 -4.04", "Ti 0.03 2.70 -4.04", "N -3.29 -2.24 -1.88", "N -0.80 -3.90 -1.88"]}, "run_times": ["the ground state of a slab in VASP, in PBEsol and then RPBE and then r²SCAN (106 atoms): 2,768 s on 16 vCPUs (AMD EPYC).", "a core hole of a slab in VASP, in PBEsol and then RPBE and then r²SCAN, 2 runs (106 atoms): 2,756 to 3,277 s each on 16 vCPUs (AMD EPYC)."]}